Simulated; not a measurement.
{"formula": "Ga2SnTe", "space_group": "I-42d", "property": "relaxed structure and formation energy", "method": {"name": "r²SCAN+rVV10", "program": "dft", "known_error": "On compounds with a large volume per atom in our tests, it missed measured formation enthalpies by 0.06 eV per atom and volumes by 1.7% on average."}, "notes": ["A learned potential took the relaxation's first steps, and DFT finished it. No distortion of lower symmetry was looked for, except any that an order of spins or orbitals brings, so the crystal may be unstable against one.", "The values with spin–orbit coupling rest on a further run, with no atom moved. All the others leave it out.", "The hull is built from a list of measured and predicted phases of these elements, in the same method. Most of those were relaxed by a learned potential and then loosely by DFT, which in a few left the potential's cell as it was.", "The formation energy is relative to α-Ga, grey Sn and trigonal Te.", "Our list of phases has no other structure of this formula, so none was compared.", "Its two gaps alone don't show whether spin–orbit coupling has inverted the bands.", "With spin–orbit coupling a gap in r²SCAN+rVV10 is usually too narrow, unless the bands are inverted, so it needn't be nearer the real one than the gap without."], "caution": "Some of these results are doubtful; see the notes after them.", "values": {"formation_energy_eV_per_atom": -0.167, "energy_above_hull_meV_per_atom": 41, "cohesive_energy_eV_per_atom": 3.18, "band_gap_eV": 0.38, "gap_is_direct": true, "least_direct_gap_eV": 0.38, "density_g_per_cm3": 5.43, "volume_Å3_per_atom": 29.49, "magnetic_order": "none", "formation_energy_with_spin_orbit_eV_per_atom": -0.163, "band_gap_with_spin_orbit_eV": 0.21, "least_direct_gap_with_spin_orbit_eV": 0.21, "dimensions_of_bonding": 3, "is_polar": false, "nearest_neighbours_Å": {"Ga–Sn": 2.61, "Ga–Te": 2.74}, "neighbours": {"Ga": "2 Sn at 2.61 Å and 2 Te at 2.74 Å", "Sn": "4 Ga at 2.61 Å [tetrahedron]", "Te": "4 Ga at 2.74 Å [TeGa₄ tetrahedron]"}, "lowest_mixture_of_other_formulas": [{"formula": "GaTe", "space_group": "C2/m", "share_of_atoms": 0.5, "formation_energy_eV_per_atom": -0.416, "structure_is_from": "the Materials Project"}, {"formula": "Ga", "share_of_atoms": 0.25}, {"formula": "Sn", "share_of_atoms": 0.25}], "energy_above_that_mixture_meV_per_atom": 41}, "structure": {"cell": {"a": 6.162, "c": 12.424}, "sites": [["Ga", "8d", 0.2318, 0.25, 0.125], ["Sn", "4a", 0, 0, 0], ["Te", "4b", 0, 0, 0.5]], "relaxed_in": "r²SCAN+rVV10", "before_relaxation": {"source": "a calculated one from the Alexandria database", "space_group": "I-42d", "cell": {"a": 6.278, "c": 12.663}, "sites": [["Ga", "8d", 0.2323, 0.25, 0.125], ["Sn", "4a", 0, 0, 0], ["Te", "4b", 0, 0, 0.5]]}}, "notes_on_the_results": {"notes": ["With a gap as narrow as this crystal's, r²SCAN+rVV10 can put the wrong valley lowest, as it does in Ge.", "No moments survive from a start with parallel spins.", "The band gap is direct, at Γ.", "In r²SCAN+rVV10, a gap as narrow as this crystal's is often half the real one, or less."]}, "run_times": {"relaxation_and_ground_state": ["The learned potential PET-MAD, first guess at the structure, which DFT may not use (8 atoms): 14 s on 4 vCPUs (Intel Xeon).", "r²SCAN+rVV10 single point, 5 runs (8 atoms): from 6 s (75 k-points, light settings) to 43 s (36 k-points, spin-polarised) on 4 vCPUs (AMD EPYC), summing to 1.7 min.", "r²SCAN+rVV10 relaxation (8 atoms, 75 k-points, 4 steps): 55 s on 4 vCPUs (AMD EPYC).", "r²SCAN+rVV10 single point with band energies, 3 runs (8 atoms, 5×5×5 k-mesh): from 17 s (bands at 3 k-points) to 28 s (bands at 61 k-points) on 4 vCPUs (AMD EPYC), summing to 69 s.", "r²SCAN+rVV10+SOC single point with band energies, 2 runs (8 atoms, 75 k-points): 34 s (bands at 9 k-points) and 99 s (with a search for the band edges) on 16 vCPUs.", "Together these used 52 vCPU-minutes."]}}